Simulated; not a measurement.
{"formula": "Mn3Ru3ZnP4", "space_group": "P-6m2", "property": "Mössbauer parameters", "of": {"nucleus": "99Ru"}, "method": {"name": "r²SCAN", "program": "dft", "known_error": "In our tests its isomer shifts missed 11 measured ones by 0.06 mm/s on average, of a range of 1.9."}, "notes": ["The parameters are for atoms at rest. Velocities are for the γ ray of 89.4 keV. The coupling is eQVzz, for the excited level's tabulated quadrupole moment Q of +231 mb (Stone, IAEA, INDC(NDS)-0833, 2021).", "The hyperfine field rests on the calculated magnetic order, leaves out its orbital and dipolar parts, which can be as large, and isn't given as a value. In our tests on two oxides, with parallel spins, it was 0.9 and 2.9 times the measured one.", "The isomer shift is against Ru metal, from the density at the nucleus by a straight line that is fitted to the measured shifts of 11 sites. Four of those are complex ions, which we calculated in salts of our own choice. We haven't compared this nucleus's calculated couplings with measured ones.", "The gradients are those of the magnetic state, whose order, uneven filling of the orbitals or slight distortion can give a site a gradient or an asymmetry that the structure's symmetry forbids.", "Where the asymmetry is near 1, the signs and Vzz's axis say little.", "The remaining notes are on the crystal's structure and ground state.", "r²SCAN can give a metal moments that are too large, or that the real one lacks, and can choose the wrong order."], "structure": {"cell": {"a": 7.172, "c": 3.29}, "sites": [["Mn", "3j", 0.5433, 0.4567, 0], ["Ru", "3k", 0.1959, 0.8041, 0.5], ["Zn", "1a", 0, 0, 0], ["P", "1c", "1/3", "2/3", 0], ["P", "3k", 0.8244, 0.1756, 0.5]], "relaxed_in": "r²SCAN", "starting_structure": "a calculated one from the Open Quantum Materials Database"}, "values": {"sites": {"Ru": {"isomer_shift_mm_per_s": -0.48, "quadrupole_coupling_mm_per_s": -0.57, "Vzz_1e21_V_per_m2": -7.38, "asymmetry": 0.96, "Vzz_axis": "at right angles to c", "contact_hyperfine_field_T": null}}}, "ground_state": {"method": "r²SCAN", "program": "dft", "energy_above_hull_meV_per_atom": 67, "magnetic_order": "antiferromagnetic"}, "notes_on_the_results": {"notes": ["At Ru the calculation gives a contact hyperfine field of zero.", "By Löwdin's projections, Ru's d orbitals hold 7.59 electrons, and dxy + dx²−y² − (dxz + dyz)/2 − dz² is −0.05, with z along the axis of Vzz. These counts move charge from anions to cations, so they compare only between sites with like neighbours, and to about 0.03 electron. A positive imbalance makes Vzz more positive, but uneven p orbitals, which aren't counted, often outweigh it."]}, "run_times": {"this_property": ["r²SCAN single point with electric field gradients, 2 runs (22 atoms, spin-polarised): 76 s (392 k-points) and 2.1 min (810 k-points) on 16 vCPUs (AMD EPYC).", "r²SCAN single point (22 atoms, 392 k-points, spin-polarised): 84 s on 16 vCPUs (AMD EPYC).", "Together these used 76 vCPU-minutes."]}}